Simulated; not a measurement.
{"formula": "CuCdGe2O6", "space_group": "C2/c", "property": "relaxed structure and formation energy", "method": {"name": "r²SCAN+U (U = 3 eV on Cu)", "program": "dft", "known_error": "On oxides, oxysalts and halides of mono- and divalent Cu in our tests, each left out of the fit of its elements' energies, it missed measured formation enthalpies by 0.02 eV per atom on average. Its competing phases and elements may have used any of our builds. Put on one zero, their energies agreed within 0.13 meV per atom in nine of ten, but about one magnetic run in fifty ended in another state."}, "notes": ["A learned potential took the relaxation's first steps, and DFT finished it. No distortion of lower symmetry was looked for, except any that an order of spins or orbitals brings, so the crystal may be unstable against one.", "The hull is built from a list of measured and predicted phases of these elements, in the same method. Most of those were relaxed by a learned potential and then loosely by DFT, which in a few left the potential's cell as it was.", "The energies of the metals with a U, and of O₂, F₂ and Cl₂, each have a shift that is fitted to measured formation enthalpies.", "A label such as O1 counts that element's sites, in the structure's order.", "Our list of phases has no other structure of this formula, so none was compared.", "In our tests on ten oxides and oxychlorides of divalent Cu, the gap in r²SCAN with a U missed measured ones by 0.4 eV on average, and was from 1.0 too narrow to 0.4 too wide.", "r²SCAN+U can choose the wrong magnetic order, or give one to a crystal that really has none."], "caution": "Some of these results are doubtful; see the notes after them.", "structure": {"cell": {"a": 10.254, "b": 9.488, "c": 5.619, "beta": 110.11}, "sites": [["Cu", "4e", 0, 0.2453, 0.25], ["Cd", "4e", 0, 0.8995, 0.25], ["Ge", "8f", 0.1955, 0.4138, 0.7133], ["O", "8f", 0.1167, 0.2551, 0.5906], ["O", "8f", 0.1232, 0.0931, 0.1661], ["O", "8f", 0.1382, 0.4596, 0.9671]], "relaxed_in": "r²SCAN+U (U = 3 eV on Cu)", "before_relaxation": {"source": "a calculated one from the Alexandria database", "space_group": "C2/c", "cell": {"a": 10.534, "b": 9.583, "c": 5.723, "beta": 111.06}, "sites": [["Cu", "4e", 0, 0.2468, 0.25], ["Cd", "4e", 0, 0.8976, 0.25], ["Ge", "8f", 0.198, 0.4138, 0.7083], ["O", "8f", 0.1168, 0.2546, 0.5901], ["O", "8f", 0.1219, 0.0942, 0.1664], ["O", "8f", 0.1408, 0.4626, 0.9568]]}}, "values": {"formation_energy_eV_per_atom": -1.569, "energy_above_hull_meV_per_atom": 37, "band_gap_eV": 1.97, "gap_is_direct": false, "least_direct_gap_eV": 2.11, "density_g_per_cm3": 5.4, "volume_Å3_per_atom": 12.83, "magnetic_order": "ferromagnetic", "kind_of_order_is_decided_in_this_method": false, "net_moment_μB_per_formula_unit": 1.0, "dimensions_of_bonding": 3, "is_polar": false, "nearest_neighbours_Å": {"Ge–O": 1.74, "Cu–O": 1.88, "Cd–O": 2.24}, "neighbours": {"Cu": "4 O (2 at 1.88 and 2 at 2.08 Å) [CuO₄, with angles of 92 and 174°]", "Cd": "6 O (2 at 2.24, 2 at 2.26 and 2 at 2.37 Å) [CdO₆ octahedron, angles 78 to 104°]", "Ge": "4 O (1 at 1.74, 1 at 1.75 and 2 at 1.77 Å) [GeO₄ tetrahedron, angles 107 to 114°]", "O1": "1 Ge at 1.74 Å, 1 Cu at 1.88 Å (Ge–O–Cu 120°) and 1 Cd at 2.26 Å", "O2": "1 Ge at 1.75 Å, 1 Cu at 2.08 Å and 2 Cd at 2.24 and 2.37 Å", "O3": "2 Ge at 1.77 Å (133° apart)"}, "shortest_distances_of_other_pairs_Å": {"Cu–Ge": 3.12, "Cu–Cd": 3.13, "Ge–Ge": 3.25, "Cd–Cd": 3.4, "Cd–Ge": 3.52}, "lowest_mixture_of_other_formulas": [{"formula": "Cd2Ge3O8", "space_group": "C2/m", "share_of_atoms": 0.65, "formation_energy_eV_per_atom": -1.778, "structure_is_from": "Alexandria"}, {"formula": "CuO", "space_group": "C2/c", "share_of_atoms": 0.2, "formation_energy_eV_per_atom": -0.813, "structure_is_from": "the Materials Project"}, {"formula": "GeO2", "space_group": "P4_2/mnm", "share_of_atoms": 0.15, "formation_energy_eV_per_atom": -1.917, "structure_is_from": "the Materials Project"}], "energy_above_that_mixture_meV_per_atom": 37}, "notes_on_the_results": {"notes": ["Another state ties with parallel spins, which are shown by convention.", "The lowest orders that were compared lie within 1 meV per magnetic atom of each other, so in this method the crystal would order only below about 10 K, if at all, unless other pairs of spins couple more strongly.", "Through its 4 O, Cu shares edges with 3 Cd, and corners with 4 Ge. Through its 6 O, Cd shares edges with 3 Cu and 2 Cd, and corners with 6 Ge. Through its 4 O, Ge shares corners with 2 Cu, 3 Cd and 2 Ge (Ge–O–Ge 133°).", "The formation energy is relative to Cu's fitted energy, hcp Cd, diamond Ge and O₂'s fitted energy.", "The magnetic order is undecided, since the lowest states are too close to rank with confidence.", "The gap depends on the order: in r²SCAN+U and on the same k-points, another state, with opposed spins and no net moment, has a gap that is 0.16 eV wider.", "Occupations of the d shells' natural orbitals, out of 1 for each spin, with U = 3 eV on Cu: Cu, majority 1.00 × 3, 0.99, 0.98 and minority 1.00 × 3, 0.99, 0.28.", "The electrons with a U may settle in several states, and this is the lowest that a search found in this cell.", "The band gap is indirect, from a point near k = (0.94, 0, −0.15) to a point near k = (0.23, 0.01, 0.26). Both edges of the gap belong to the minority spin. The least direct gap within one spin lies at a point near k = (0.88, 0, 0.19). Here k is in the reciprocal axes of the conventional cell."]}, "run_times": {"relaxation_and_ground_state": ["The learned potential PET-MAD, first guess at the structure, which DFT may not use (20 atoms): 10 s on 4 vCPUs (Intel Xeon).", "r²SCAN+U single point, 11 runs (20 atoms): from 14 s (30 k-points, light settings) to 29 s (32 k-points, spin-polarised, light settings) on 4 vCPUs (Intel Xeon), summing to 4.2 min.", "r²SCAN+U single point, 11 runs (spin-polarised): from 11 s (40 atoms, 15 k-points, light settings) to 61 s (40 atoms, 80 k-points) on 16 vCPUs (Intel Xeon), summing to 4.8 min.", "r²SCAN+U search for the lowest filling of the orbitals, 2 runs (20 atoms, 12 k-points, spin-polarised, light settings): 21 s to 2.8 min each on 4 vCPUs (Intel Xeon).", "r²SCAN+U relaxation (20 atoms, 36 k-points, spin-polarised, 6 steps): 17 s on 16 vCPUs (Intel Xeon).", "r²SCAN+U single point with band energies, 3 runs (20 atoms, 160 k-points, spin-polarised): from 13 s (bands at 34 k-points) to 44 s (bands at 90 k-points) on 16 vCPUs, summing to 89 s.", "Together these used 2.2 vCPU-hours."]}}